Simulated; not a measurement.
{"material": "La₀.₅Y₀.₅Al₀.₂₅In₀.₇₅O₃/KTaO₃ on KTaO₃(001)", "family": "junctions of perovskite oxides", "design": {"substrate": "KTaO3", "face": "001", "first": "La0.5Y0.5Al0.25In0.75O3", "second": "KTaO3"}, "junction": "La₀.₅Y₀.₅Al₀.₂₅In₀.₇₅O₃/KTaO₃ on KTaO₃(001)", "structure": "perovskite", "substrate": "KTaO₃", "face": "(001)", "method": {"program": "dft", "version": "0.2.0 for most permittivities and relaxations of superlattices", "settings": "PAW at 520 eV. Each layer is relaxed in r²SCAN as a strained bulk crystal. Its band edges are those of a dielectric-dependent hybrid, which is PBE0 with its share of exact exchange set once to the inverse of the layer's electronic permittivity in r²SCAN. r²SCAN adds the shifts from a finer k-mesh and from spin–orbit coupling. The potentials at the atoms of an r²SCAN superlattice line up the two layers, whose middles are held while the interfaces relax, and the barriers are the mean of its two interfaces'."}, "check_against_measurements": {"summary": "The barrier for holes was compared with five measured junctions (Schafranek et al., 2011; Treske et al., 2015; Baniecki et al., 2017; Kim et al., 2019; Hoffmann et al., 2026), which are too few for a verdict. Two of the five are photoemission values that their authors think 0.3 and 0.4 eV too small, and two more junctions were left out since laboratories disagree. Its mean error was 0.58 eV in a value, more than the measured values' mean size of 0.34 eV, and 0.43 eV in a change between two junctions, which beats predicting no change (0.73 eV) only through one of the five. Two barriers calculated as 1.1 eV were measured as 0.16 and 0.30 eV, and one calculated as −0.54 eV as 0.15 eV. HSE06, which hadn't been chosen beforehand, did better on the same five, with 0.37 eV in a value and 0.16 eV in a change. The barrier for electrons did worse than predicting no change, with a mean error of 1.2 eV on six junctions, whose values were derived from valence offsets and gaps, or from tunnelling fits that their authors call underestimates (Kim et al., 2017 and 2019; Cho et al., 2021). Alloys and the gaps are unchecked.", "properties": {"barrier for holes": {"bar": "missed, with too few cases, an error in a change of 0.43 eV, against a bar of 0.35 and 0.73 for predicting no change, and an error in a value of 0.58 eV, against a bar of 0.17", "least_change_taken_as_resolved": "0.75 eV"}}, "failed": {"barrier for electrons": "an error in a change of 0.83 eV, against a bar of 0.13 and 0.27 for predicting no change"}}, "warnings": "An alloy is one small ordered cell, the interfaces are undoped, and the atoms don't vibrate. Whether a layer could be grown, or would relax its strain, separate or take another structure, is untested. Each bulk layer keeps a centre of inversion, so a ferroelectric is calculated unpolarised. The superlattice's free planes can polarise. In five junctions with a titanate, barring their moves in the plane changed the r²SCAN line-up by up to 0.05 eV. Relaxed in the DFT code's r²SCAN, eleven alloys' lattice constants lay from 0.1% below to 0.8% above the interpolated ones, so an alloy's strains can be out by that much. Two B cations in equal amounts are in rock-salt order, whose gap may be far from a random alloy's. The layers share an AO plane at one interface and a BO₂ plane at the other, and the barriers are the mean of the two. Those planes leave no charge even where the cations' valences differ, so any electron gas is left out.", "definitions": "The barrier for electrons is the second layer's conduction edge less the first's, and that for holes is the first's valence edge less the second's. Of the four methods, the last is the result, and the only one that the check against measurements speaks of. The substrate only sets the lattice in the plane. Strain is positive under tension, against a lattice that in an alloy is interpolated linearly between calculated ones.", "barriers_from_the_first_layer_into_the_second_eV": {"r²SCAN": {"electrons": -1.497, "holes": 0.272}, "HSE06": {"electrons": -1.413, "holes": 0.289}, "dielectric-dependent hybrid": {"electrons": -1.473, "holes": 0.11}, "that hybrid with spin–orbit coupling": {"electrons": -1.622, "holes": 0.114}}, "calculated_alignment": "staggered (type II)", "layers": [{"material": "La₀.₅Y₀.₅Al₀.₂₅In₀.₇₅O₃", "is_an_ordered_model_of_an_alloy": true, "strains_along_the_cell_vectors_in_the_plane_percent": [0.0, 0.0], "principal_strains_in_the_plane_percent": [0.0, 0.0], "strain_along_the_growth_percent": 1.32, "mean_bonds_A": {"In–O": 2.16, "Al–O": 1.966}, "mean_B_O_B_angles_degrees": {"in the plane": 144.1, "across the plane": 142.4}, "electronic_permittivity_r2scan": 4.27, "share_of_exact_exchange": 0.234, "orbitals_of_the_edges_r2scan": {"valence": {"O 2p": 0.923, "In 4d": 0.059, "Y 4d": 0.008}, "conduction": {"O 2s": 0.266, "O 2p": 0.142, "In 5s": 0.311, "Al 3s": 0.023, "La 5s": 0.011, "La 6s": 0.134, "La 4f": 0.006, "Y 4s": 0.006, "Y 5s": 0.098}}, "gap_eV": {"r²SCAN": 3.851, "HSE06": 4.703, "dielectric-dependent hybrid": 5.285, "that hybrid with spin–orbit coupling": 5.284}, "structure_before_relaxing_A": {"symbols": ["O", "O", "O", "O", "O", "O", "O", "O", "O", "O", "O", "O", "In", "In", "In", "Al", "La", "Y", "La", "Y"], "cell": [[5.643, 0.0, 0.0], [0.0, 5.643, 0.0], [0.0, 0.0, 7.981]], "positions": [[1.269675, 1.551825, -0.19951], [4.091175, 1.269675, 0.19951], [1.551825, 4.373325, -0.19951], [4.373325, 4.091175, 0.19951], [0.282171, 0.0, 1.99525], [2.539329, 2.8215, 1.99525], [1.269675, 1.551825, 4.19001], [4.091175, 1.269675, 3.79099], [1.551825, 4.373325, 4.19001], [4.373325, 4.091175, 3.79099], [-0.282171, 0.0, 5.98575], [3.103671, 2.8215, 5.98575], [0.0, 0.0, 0.0], [2.8215, 2.8215, 0.0], [0.0, 0.0, 3.9905], [2.8215, 2.8215, 3.9905], [2.8215, 0.0, 1.99525], [0.0, 2.8215, 1.99525], [2.8215, 0.0, 5.98575], [0.0, 2.8215, 5.98575]]}, "structure_after_relaxing_A": {"symbols": ["O", "O", "O", "O", "O", "O", "O", "O", "O", "O", "O", "O", "In", "In", "In", "Al", "La", "Y", "La", "Y"], "cell": [[5.643, 0.0, 0.0], [0.0, 5.643, 0.0], [-0.049868, 0.071726, 8.086378]], "positions": [[1.010681, 1.837949, 7.452855], [3.868419, 1.069551, 0.410238], [1.724712, 4.645175, 7.67614], [4.582451, 3.876777, 0.633522], [0.541406, 0.378202, 2.039395], [2.118515, 3.017608, 2.177828], [1.198309, 1.804662, 4.483644], [3.882166, 1.3087, 3.600726], [1.710966, 4.406027, 4.485652], [4.394822, 3.910064, 3.602734], [5.051726, -0.306476, 6.046983], [3.474617, 2.697119, 5.908549], [-0.0, 0.0, -0.0], [2.8215, 2.8215, -0.0], [-0.024934, 0.035863, 4.043189], [2.796566, 2.857363, 4.043189], [2.86349, -0.267205, 2.066074], [-0.096767, 2.578788, 2.160181], [2.729642, 0.338932, 6.020303], [0.046899, 3.135938, 5.926197]]}}, {"material": "KTaO₃", "is_an_ordered_model_of_an_alloy": false, "strains_along_the_cell_vectors_in_the_plane_percent": [0.0, 0.0], "principal_strains_in_the_plane_percent": [0.0, 0.0], "strain_along_the_growth_percent": -0.0, "mean_bonds_A": {"Ta–O": 1.995}, "mean_B_O_B_angles_degrees": {"in the plane": 180.0, "across the plane": 180.0}, "electronic_permittivity_r2scan": 4.91, "share_of_exact_exchange": 0.204, "orbitals_of_the_edges_r2scan": {"valence": {"O 2p": 1.0}, "conduction": {"Ta 5d": 1.0}}, "gap_eV": {"r²SCAN": 2.626, "HSE06": 3.579, "dielectric-dependent hybrid": 3.922, "that hybrid with spin–orbit coupling": 3.775}, "structure_before_relaxing_A": {"symbols": ["O", "O", "O", "O", "O", "O", "O", "O", "O", "O", "O", "O", "Ta", "Ta", "Ta", "Ta", "K", "K", "K", "K"], "cell": [[5.643, 0.0, 0.0], [0.0, 5.643, 0.0], [0.0, 0.0, 7.98]], "positions": [[1.269675, 1.551825, -0.19951], [4.091175, 1.269675, 0.19951], [1.551825, 4.373325, -0.19951], [4.373325, 4.091175, 0.19951], [0.282136, 0.0, 1.995], [2.539364, 2.8215, 1.995], [1.269675, 1.551825, 4.18951], [4.091175, 1.269675, 3.79049], [1.551825, 4.373325, 4.18951], [4.373325, 4.091175, 3.79049], [-0.282136, 0.0, 5.985], [3.103636, 2.8215, 5.985], [0.0, 0.0, 0.0], [2.8215, 2.8215, 0.0], [0.0, 0.0, 3.99], [2.8215, 2.8215, 3.99], [2.8215, 0.0, 1.995], [0.0, 2.8215, 1.995], [2.8215, 0.0, 5.985], [0.0, 2.8215, 5.985]]}, "structure_after_relaxing_A": {"symbols": ["O", "O", "O", "O", "O", "O", "O", "O", "O", "O", "O", "O", "Ta", "Ta", "Ta", "Ta", "K", "K", "K", "K"], "cell": [[5.643, 0.0, 0.0], [0.0, 5.643, 0.0], [0.0, 0.0, 7.979833]], "positions": [[1.410542, 1.410984, 7.979311], [4.232042, 1.410516, 0.000522], [1.410958, 4.232484, 7.979311], [4.232458, 4.232016, 0.000522], [0.000791, -5.2e-05, 1.994958], [2.820709, 2.821448, 1.994958], [1.410542, 1.410984, 3.990439], [4.232042, 1.410516, 3.989395], [1.410958, 4.232484, 3.990439], [4.232458, 4.232016, 3.989395], [5.642209, 5.2e-05, 5.984875], [2.822291, 2.821552, 5.984875], [0.0, -0.0, 0.0], [2.8215, 2.8215, 0.0], [0.0, -0.0, 3.989917], [2.8215, 2.8215, 3.989917], [2.821659, -0.000217, 1.994958], [-0.000159, 2.821283, 1.994958], [2.821341, 0.000217, 5.984875], [0.000159, 2.821717, 5.984875]]}}], "superlattice": {"thicknesses_A": {"KTaO₃": 21.9, "La₀.₅Y₀.₅Al₀.₂₅In₀.₇₅O₃": 26.3}, "atoms_held": [1, 3, 6, 8, 11, 14, 17, 20, 23, 26, 29, 31, 34, 36, 39, 42, 45, 48, 51, 53, 56, 59, 63, 66, 70, 73, 76, 79, 82, 85, 89, 92, 95, 98, 102, 105, 108, 111, 115, 118], "structure_before_relaxing_A": {"symbols": ["O", "O", "O", "O", "O", "O", "O", "O", "O", "O", "O", "O", "O", "O", "O", "O", "O", "O", "O", "O", "O", "O", "O", "O", "O", "O", "O", "O", "O", "O", "O", "O", "O", "Ta", "Ta", "Ta", "Ta", "Ta", "Ta", "Ta", "Ta", "Ta", "Ta", "Ta", "K", "K", "K", "K", "K", "K", "K", "K", "K", "K", "K", "O", "O", "O", "O", "O", "O", "O", "O", "O", "O", "O", "O", "O", "O", "O", "O", "O", "O", "O", "O", "O", "O", "O", "O", "O", "O", "O", "O", "O", "O", "O", "O", "O", "O", "O", "O", "O", "O", "O", "In", "In", "In", "In", "In", "In", "In", "In", "In", "In", "Al", "Al", "Al", "La", "La", "La", "Y", "Y", "Y", "La", "La", "La", "La", "Y", "Y", "Y"], "cell": [[5.643, 0.0, 0.0], [0.0, 5.643, 0.0], [-0.162071, 0.23311, 48.225269]], "positions": [[1.248471, 1.644093, 48.224747], [1.410542, 1.410984, 7.979311], [1.410542, 1.410984, 15.959144], [4.232042, 1.410516, 7.980355], [4.232042, 1.410516, 15.960188], [1.248887, 4.465594, 48.224747], [1.410958, 4.232484, 7.979311], [1.410958, 4.232484, 15.959144], [4.232458, 4.232016, 7.980355], [4.232458, 4.232016, 15.960188], [0.000791, 5.642948, 1.994958], [0.000791, 5.642948, 9.974791], [0.000791, 5.642948, 17.954624], [2.820709, 2.821448, 1.994958], [2.820709, 2.821448, 9.974791], [2.820709, 2.821448, 17.954624], [1.410542, 1.410984, 3.990439], [1.410542, 1.410984, 11.970272], [1.410542, 1.410984, 19.950105], [4.232042, 1.410516, 3.989395], [4.232042, 1.410516, 11.969228], [4.232042, 1.410516, 19.949061], [1.410958, 4.232484, 3.990439], [1.410958, 4.232484, 11.970272], [1.410958, 4.232484, 19.950105], [4.232458, 4.232016, 3.989395], [4.232458, 4.232016, 11.969228], [4.232458, 4.232016, 19.949061], [-0.000791, 5.643052, 5.984875], [-0.000791, 5.643052, 13.964708], [2.822291, 2.821552, 5.984875], [2.822291, 2.821552, 13.964708], [2.822291, 2.821552, 21.944541], [-0.0, -0.0, -0.0], [-0.0, 5.643, 7.979833], [-0.0, 5.643, 15.959666], [2.8215, 2.8215, 7.979833], [2.8215, 2.8215, 15.959666], [-0.0, 5.643, 3.989917], [-0.0, 5.643, 11.96975], [-0.0, 5.643, 19.949583], [2.8215, 2.8215, 3.989917], [2.8215, 2.8215, 11.96975], [2.8215, 2.8215, 19.949583], [2.821659, 5.642783, 1.994958], [2.821659, 5.642783, 9.974791], [2.821659, 5.642783, 17.954624], [-0.000159, 2.821283, 1.994958], [-0.000159, 2.821283, 9.974791], [-0.000159, 2.821283, 17.954624], [2.821341, 5.643217, 5.984875], [2.821341, 5.643217, 13.964708], [0.000159, 2.821717, 5.984875], [0.000159, 2.821717, 13.964708], [0.000159, 2.821717, 21.944541], [1.048082, 1.784154, 23.332612], [0.998214, 1.85588, 31.41899], [0.948346, 1.927606, 39.505368], [3.855952, 1.087482, 24.376373], [3.806084, 1.159208, 32.462751], [3.756216, 1.230934, 40.549129], [3.868419, 1.069551, 0.410238], [1.762113, 4.59138, 23.555897], [1.712245, 4.663106, 31.642275], [1.662377, 4.734832, 39.728653], [4.569984, 3.894708, 24.599657], [4.520116, 3.966434, 32.686035], [4.470248, 4.03816, 40.772413], [4.582451, 3.876777, 0.633522], [0.528939, 0.396133, 26.00553], [0.479071, 0.467859, 34.091908], [0.429203, 0.539585, 42.178286], [2.106048, 3.035539, 26.143963], [2.05618, 3.107265, 34.230341], [2.006312, 3.178991, 42.316719], [1.185842, 1.822593, 28.449779], [1.135974, 1.894319, 36.536157], [1.086106, 1.966045, 44.622535], [3.869699, 1.326631, 27.566861], [3.819831, 1.398357, 35.653239], [3.769963, 1.470083, 43.739617], [1.698499, 4.423958, 28.451787], [1.648631, 4.495684, 36.538165], [1.598763, 4.56741, 44.624543], [4.382355, 3.927995, 27.568869], [4.332487, 3.999721, 35.655247], [4.282619, 4.071447, 43.741625], [5.089127, 5.282729, 21.92674], [5.039259, 5.354455, 30.013118], [4.989391, 5.426181, 38.099496], [4.939523, 5.497907, 46.185874], [3.46215, 2.71505, 29.874684], [3.412282, 2.786776, 37.961062], [3.362414, 2.858502, 46.04744], [-0.012467, 5.660931, 23.966135], [-0.062335, 5.732657, 32.052513], [-0.112203, 5.804383, 40.138891], [2.809033, 2.839431, 23.966135], [2.759165, 2.911157, 32.052513], [2.709297, 2.982883, 40.138891], [2.8215, 2.8215, 0.0], [-0.037401, 5.696794, 28.009324], [-0.087269, 5.76852, 36.095702], [-0.137137, 5.840246, 44.18208], [2.784099, 2.875294, 28.009324], [2.734231, 2.94702, 36.095702], [2.684363, 3.018746, 44.18208], [2.851023, 5.393726, 26.032209], [2.801155, 5.465452, 34.118587], [2.751287, 5.537178, 42.204965], [5.533766, 2.596719, 26.126316], [5.483898, 2.668445, 34.212694], [5.43403, 2.740171, 42.299072], [2.767043, 0.285137, 21.90006], [2.717175, 0.356863, 29.986438], [2.667307, 0.428589, 38.072816], [2.617439, 0.500315, 46.159194], [0.034432, 3.153869, 29.892332], [-0.015436, 3.225595, 37.97871], [-0.065304, 3.297321, 46.065088]]}, "structure_after_relaxing_A": {"symbols": ["O", "O", "O", "O", "O", "O", "O", "O", "O", "O", "O", "O", "O", "O", "O", "O", "O", "O", "O", "O", "O", "O", "O", "O", "O", "O", "O", "O", "O", "O", "O", "O", "O", "Ta", "Ta", "Ta", "Ta", "Ta", "Ta", "Ta", "Ta", "Ta", "Ta", "Ta", "K", "K", "K", "K", "K", "K", "K", "K", "K", "K", "K", "O", "O", "O", "O", "O", "O", "O", "O", "O", "O", "O", "O", "O", "O", "O", "O", "O", "O", "O", "O", "O", "O", "O", "O", "O", "O", "O", "O", "O", "O", "O", "O", "O", "O", "O", "O", "O", "O", "O", "In", "In", "In", "In", "In", "In", "In", "In", "In", "In", "Al", "Al", "Al", "La", "La", "La", "Y", "Y", "Y", "La", "La", "La", "La", "Y", "Y", "Y"], "cell": [[5.643, 0.0, 0.0], [0.0, 5.643, 0.0], [-0.162071, 0.23311, 48.225269]], "positions": [[0.919563, 1.800279, 47.668044], [1.410542, 1.410984, 7.979311], [1.402525, 1.417323, 15.922671], [4.232042, 1.410516, 7.980355], [4.228855, 1.419956, 15.970225], [1.38968, 4.708682, 47.720951], [1.410958, 4.232484, 7.979311], [1.403334, 4.239922, 15.928981], [4.232458, 4.232016, 7.980355], [4.224481, 4.241278, 15.974265], [0.13599, 5.651624, 1.930175], [0.000791, 5.642948, 9.974791], [0.065631, 5.658734, 17.935536], [2.730319, 2.812807, 2.057238], [2.820709, 2.821448, 9.974791], [2.728086, 2.820057, 17.92879], [1.415625, 1.383954, 4.03153], [1.410542, 1.410984, 11.970272], [1.408081, 1.415021, 20.087445], [4.249877, 1.38843, 3.960601], [4.232042, 1.410516, 11.969228], [4.182974, 1.393467, 19.820625], [1.406627, 4.225321, 4.028177], [1.410958, 4.232484, 11.970272], [1.462706, 4.325228, 20.077932], [4.252028, 4.228541, 3.956831], [4.232458, 4.232016, 11.969228], [4.241038, 4.237948, 19.779045], [-0.012724, 5.635359, 5.98228], [-0.000791, 5.643052, 13.964708], [2.839457, 2.816899, 5.998198], [2.822291, 2.821552, 13.964708], [3.071962, 2.790242, 21.821774], [-0.06504, -0.013136, 0.002657], [0.0, 5.643, 7.979833], [-0.000757, 5.660974, 15.945246], [2.8215, 2.8215, 7.979833], [2.809918, 2.839071, 15.950826], [0.023159, 5.613585, 4.024145], [0.0, 5.643, 11.96975], [-0.050714, 5.727257, 19.92629], [2.829893, 2.788759, 3.95691], [2.8215, 2.8215, 11.96975], [2.830823, 2.934857, 19.936113], [2.826824, 5.589051, 2.043087], [2.821659, 5.642783, 9.974791], [2.801744, 5.681151, 17.902217], [0.010096, 2.774682, 2.028766], [-0.000159, 2.821283, 9.974791], [-0.006745, 2.848505, 17.913589], [2.830808, 5.631881, 5.991349], [2.821341, 5.643217, 13.964708], [0.002833, 2.810783, 5.990303], [0.000159, 2.821717, 13.964708], [0.020517, 2.92936, 21.996107], [1.323479, 1.520021, 23.557349], [0.998214, 1.85588, 31.41899], [0.948512, 1.932475, 39.495429], [3.977114, 1.048847, 24.319625], [3.806084, 1.159208, 32.462751], [3.7399, 1.234102, 40.531791], [3.985294, 1.024315, -0.006191], [1.900965, 4.581247, 23.739374], [1.712245, 4.663106, 31.642275], [1.655526, 4.742332, 39.736932], [4.625621, 3.851313, 24.660086], [4.520116, 3.966434, 32.686035], [4.459463, 4.055165, 40.792879], [4.635232, 3.940096, -0.023236], [0.548836, 0.354196, 26.080845], [0.479071, 0.467859, 34.091908], [0.418371, 0.583136, 42.162723], [2.156551, 3.02242, 26.22358], [2.05618, 3.107265, 34.230341], [1.994169, 3.191884, 42.31512], [1.19512, 1.821958, 28.473276], [1.135974, 1.894319, 36.536157], [1.039924, 2.00893, 44.641765], [3.89384, 1.320684, 27.59603], [3.819831, 1.398357, 35.653239], [3.726308, 1.479255, 43.745083], [1.720683, 4.41702, 28.492961], [1.648631, 4.495684, 36.538165], [1.56733, 4.602689, 44.580034], [4.413014, 3.909921, 27.615093], [4.332487, 3.999721, 35.655247], [4.263084, 4.105056, 43.774917], [5.284748, 5.59248, 21.83928], [5.035753, 5.346986, 30.036518], [4.989391, 5.426181, 38.099496], [5.021927, 5.633946, 46.171031], [3.47305, 2.709815, 29.898683], [3.412282, 2.786776, 37.961062], [3.267231, 2.909564, 45.998954], [0.063588, 5.561819, 24.022556], [-0.062335, 5.732657, 32.052513], [-0.119777, 5.820172, 40.133225], [2.839725, 2.793931, 24.120826], [2.759165, 2.911157, 32.052513], [2.704813, 2.990478, 40.133835], [2.837283, 2.836951, -0.06784], [-0.021224, 5.678361, 28.053187], [-0.087269, 5.76852, 36.095702], [-0.143389, 5.876721, 44.152141], [2.817334, 2.880206, 28.053212], [2.734231, 2.94702, 36.095702], [2.629244, 3.037215, 44.175568], [2.883833, 5.410019, 26.046382], [2.801155, 5.465452, 34.118587], [2.737848, 5.549771, 42.189073], [5.596365, 2.562543, 26.201049], [5.483898, 2.668445, 34.212694], [5.420924, 2.777866, 42.331188], [2.763538, 0.254643, 22.075337], [2.724834, 0.357835, 30.000969], [2.667307, 0.428589, 38.072816], [2.619271, 0.478191, 46.101438], [0.043574, 3.153101, 29.906697], [-0.015436, 3.225595, 37.97871], [-0.138247, 3.342018, 46.137239]]}}, "run_times": ["r²SCAN relaxation of a strained layer in the DFT code, 4 runs (20 atoms): 20 to 108 s each on 16 vCPUs (AMD EPYC, Intel Xeon).", "r²SCAN bands and permittivity of a strained layer in the DFT code, 2 runs (20 atoms): 50 to 144 s each on 16 vCPUs (AMD EPYC, Intel Xeon).", "r²SCAN, HSE06, dielectric-dependent hybrid and spin–orbit levels of a strained layer in the DFT code, 2 runs (20 atoms): 105 to 235 s each on 16 vCPUs (AMD EPYC, Intel Xeon).", "r²SCAN relaxation of the superlattice (120 atoms): 237 s on 16 vCPUs (Intel Xeon)."]}